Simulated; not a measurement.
{"material": "amorphous Al₆₄La₁₈Y₁₈ oxide", "nominal_atomic_percent": {"Al": 25.6, "La": 7.2, "O": 60.0, "Y": 7.2}, "how_its_cells_were_made": "The learned potential PET-MAD-S 1.6 cooled 6 melts of about 100 atoms (starting temperature 3300 to 4100 K) at 73 to 91 K/ps, with its pressure corrected to DFT's, to 45% of their starting temperature, and then to 300 K in a few ps. VASP, in r²SCAN+rVV10 without spin, then relaxed each glass's atoms and volume at 0 K. Springs kept the hot anions from pairing. So fast a quench leaves more disorder than a real glass has, and the composition may really crystallise or unmix.", "cell": "Number 3 of 6. One cell's values scatter about the glass's.", "atoms_in_the_cell": {"Al": 26, "La": 7, "O": 60, "Y": 7}, "structure": {"method": "A learned potential's quench, last relaxed in r²SCAN+rVV10 by our DFT code.", "cubic_cell_side_angstrom": 10.848, "positions_angstrom": {"Al": [[7.36, 5.63, 1.98], [4.86, 5.85, 3.13], [5.95, 2.73, 6.61], [3.45, 4.93, 6.13], [3.69, 6.9, 8.79], [7.3, 0.07, 1.03], [2.14, 2.3, 4.96], [4.55, 0.37, 5.48], [1.43, 7.5, 4.21], [9.44, 7.18, 2.99], [2.44, 1.81, 9.96], [6.61, 7.91, 8.37], [8.87, 4.3, 10.64], [2.05, 5.49, 2.09], [9.48, 9.74, 2.21], [4.08, 4.1, 8.71], [0.03, 10.66, 9.0], [9.95, 2.3, 9.2], [6.77, 2.35, 9.45], [0.72, 5.34, 5.54], [2.75, 0.25, 7.37], [10.13, 4.3, 3.37], [5.35, 6.72, 10.75], [6.6, 5.33, 5.05], [10.15, 2.54, 6.05], [8.24, 8.12, 5.84]], "La": [[1.76, 8.34, 0.44], [4.91, 10.21, 9.95], [0.68, 1.96, 1.79], [1.02, 5.11, 9.27], [8.75, 5.16, 7.43], [7.44, 2.24, 3.63], [4.24, 8.13, 5.57]], "O": [[6.84, 9.19, 5.6], [7.49, 4.3, 0.82], [9.41, 0.71, 8.61], [4.18, 7.96, 10.31], [5.81, 10.01, 1.35], [4.13, 10.1, 6.83], [5.59, 5.96, 1.42], [7.94, 0.11, 2.71], [9.45, 5.78, 9.84], [6.84, 1.1, 10.61], [3.08, 2.17, 0.71], [0.6, 1.63, 5.37], [5.27, 3.17, 9.69], [9.58, 2.72, 2.88], [7.85, 6.52, 5.16], [2.93, 10.23, 0.7], [10.29, 8.09, 1.64], [8.9, 1.35, 5.66], [10.16, 4.16, 5.2], [5.04, 7.45, 7.73], [2.52, 3.36, 9.17], [0.72, 1.18, 9.94], [9.53, 9.24, 6.43], [3.11, 5.48, 7.77], [5.6, 2.03, 2.25], [2.26, 6.45, 5.43], [9.07, 5.46, 2.65], [7.78, 7.39, 1.97], [4.81, 5.57, 5.14], [5.87, 1.49, 5.38], [1.13, 10.46, 7.58], [10.82, 10.72, 2.72], [2.05, 3.99, 5.53], [6.46, 4.84, 3.37], [10.39, 3.17, 7.7], [10.77, 6.58, 4.26], [4.54, 3.66, 7.02], [2.16, 7.21, 2.67], [6.59, 1.7, 7.85], [4.45, 5.53, 9.79], [8.71, 9.94, 0.6], [9.03, 8.78, 3.81], [1.76, 5.88, 0.41], [6.78, 9.61, 8.65], [10.63, 8.98, 9.46], [1.38, 8.95, 5.18], [0.07, 6.03, 7.08], [8.27, 3.29, 9.26], [8.05, 7.38, 7.54], [4.59, 10.2, 4.07], [10.35, 3.32, 10.66], [5.14, 7.52, 3.55], [3.31, 0.74, 8.93], [6.84, 7.21, 9.99], [3.16, 1.35, 6.02], [0.89, 4.34, 2.72], [2.04, 7.56, 8.83], [3.6, 4.8, 2.52], [2.47, 1.71, 3.37], [7.1, 3.95, 6.02]], "Y": [[8.9, 7.91, 10.62], [10.61, 10.5, 4.9], [4.87, 3.61, 1.0], [7.81, 10.83, 7.12], [6.61, 9.05, 3.27], [0.57, 8.23, 7.35], [3.96, 0.53, 2.24]]}}, "density": {"method": "The volume that VASP's r²SCAN+rVV10 gave after the learned potential's quench.", "known_error": "It was 4% from the measured density (root mean square) in 45 oxide glasses and dense films.", "g_per_cm3": 4.24}, "thermal_conductivity": {"method": "Calculated by the harmonic theory of Allen and Feldman, in r²SCAN+rVV10 without spin, by our plane-wave PAW DFT code. That relaxed the cell's atoms again at its volume, to 0.003 eV/Å, and found its force constants by perturbation theory, at 500 eV and Γ. They were interpolated to 4×4×4 wavevectors, with the long-ranged forces of the Born charges. A mode's diffusivity sums its couplings to the others by the heat flux, and we gave that sum's delta function a Gaussian's standard deviation of 1.3 meV, which is four spacings of the lower half of the modes. The modes have Bose–Einstein statistics, and the structure is frozen at every temperature. Anharmonicity, the long free paths of sound waves, any electrons' heat and a film's interfaces are left out.", "known_error": "It usually reads low, and it failed its check on films. For about 55 bulk oxide glasses at room temperature, it gave a median 0.8 of the measured value, and 0.65 to 1.1 for eight in ten. About a quarter of those were measured as diffusivities, which we multiplied by our own heat capacities. For 19 oxide and nitride films the median was 0.8 too, but that range was 0.5 to 1.6, and it predicted the changes between one laboratory's films no better than assuming none. In–Zn and In–Ga–Zn oxides read 0.45 to 0.75, and no oxide of Hf or Zr could be checked. Other temperatures are nearly unchecked, and the cold values can be much lower still, as Si₃N₄'s was at 100 K.", "at_300_k_w_per_m_k": 0.906, "along_x_y_and_z_at_300_k_w_per_m_k": [0.902, 0.92, 0.896], "by_temperature_w_per_m_k": {"100 K": 0.417, "150 K": 0.602, "200 K": 0.738, "250 K": 0.835, "300 K": 0.906, "400 K": 0.996, "500 K": 1.05, "600 K": 1.08}}, "dielectric_response": {"method": "Perturbation theory in r²SCAN+rVV10 by our DFT code, on a shifted 2×2×2 mesh, with the ions' part from the harmonic modes at Γ. One soft mode can dominate that part in a cell.", "known_error": "These weren't themselves checked against measurements. In 356 oxide cells both constants were a median 2% above those of a method in VASP, whose static constant erred by about 25% against measured oxides. That one was 1.6 to 1.8 times too high for five of nine films with much La or Zr, and only 0.4 to 0.6 of the four highest measured constants, those of Nb₂O₅, SrTa₂O₆, LaLuO₃ and a bismuth borate.", "electronic_dielectric_constant": 3.26, "static_dielectric_constant": 12.2, "mean_born_charges_e": {"Al": 2.7, "La": 3.97, "O": -2.06, "Y": 3.68}}, "run_times": ["r²SCAN+rVV10 relaxation, perturbation theory with a field and Allen–Feldman sums in our DFT code (100 atoms): 536 s on 16 vCPUs (AMD EPYC)."]}